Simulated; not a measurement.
{"material": "amorphous SiO₂/largely crystalline HfO₂ with an oxide layer of 50% Ag and 50% V", "family": "dipole layers between amorphous silica and largely crystalline hafnia", "design": {"dopant": "Ag", "codopant": "V", "share": 50}, "added_cations_1e14_per_cm2": {"Ag": 3.63, "V": 3.63}, "method": "Learned potentials made this structure. NEP89 quenched the two films, and PET-MAD relaxed them, and then, with every mass set to 25 u, melted the middle of the stack at 5000 K, held it at 3200 K for 4.5 ps, cooled it to 1400 K in 9 ps and then to 100 K, and relaxed it. r²SCAN at 500 eV (PAW, Γ point, dipole correction) then relaxed it for up to 12 steps, towards 0.12 eV/Å. Atoms tagged 0 stayed where the potentials put them, and those tagged 2 moved as one body. The undoped stacks' and crystalline oxides' values were calculated beforehand in the DFT code, with the same PAW files. A threshold shift is the vacuum step of a blank, which is the same stack with a layer of HfO₂, less this stack's.", "check_against_measurements": "This method missed its check: for six elements, differences between mean shifts were 0.32 V off, where 0.25 was allowed and predicting no change gives 0.44. That supports a large change's direction, and not its size. The other quantities are unchecked. No measured shift was compared for Ag. No measured shift was compared for V.", "limits": "There is no silicon channel, gate metal or fixed charge, and the layer was put at the interface by hand. The potentials have no explicit long-range electrostatics. PET-MAD's energies favour large dipoles more than r²SCAN's do, so it probably exaggerates differences between layers. The slab's free faces can set its gap. The melt's height is fixed by an assumed volume for each oxide, which the added thickness mostly repeats.", "note": "This is one small glass. Its step scatters from glass to glass by 0.6 to 1.2 V, depending on the layer, so only the mean of many is a prediction. A state's shares are as the DFT code divides it among the atoms, and another division would give other shares.", "zero_of_the_shifts": "The blank only adds HfO₂ to HfO₂, which should shift nothing, yet its vacuum step lies 0.26 ± 0.05 V from that of the stack with no layer, for an unknown cause. So the zero of these shifts is unsure by about that much, and those from the blank were mostly more negative than the measured ones.", "threshold_shift_of_all_cells_V": {"mean": -0.588, "standard_error": 0.077, "cells": 123, "mean_from_the_stack_with_no_layer": -0.32}, "r2SCAN": {"vacuum_step_hafnia_less_silica_eV": -0.998, "slab_gap_eV": 1.639, "highest_filled_state_shares": {"Si": 0.02, "O": 0.49, "Hf": 0.0, "V": 0.02, "Ag": 0.46}, "lowest_empty_state_shares": {"Si": 0.01, "O": 0.25, "Hf": 0.01, "V": 0.72, "Ag": 0.01}, "threshold_shift_V": -0.696, "largest_force_left_eV_per_angstrom": 0.117, "dopants": {"Ag": {"effective_coordination_number": 2.72, "oxygen_bond_angstrom": 2.222, "share_of_its_oxygens_on_Si": 0.5, "share_of_its_oxygens_on_Hf": 0.12}, "V": {"effective_coordination_number": 3.74, "oxygen_bond_angstrom": 1.716, "share_of_its_oxygens_on_Si": 0.29, "share_of_its_oxygens_on_Hf": 0.36}}, "Si_O_Si_bridges": 43, "oxygens_on_one_Si": 10, "O_O_bonds": 0}, "structure_from_the_learned_potentials": {"cell_angstrom": [10.5, 10.5, 29.0], "elements": "Si O O O O O Si O O O O O Si Si O Si O O O Si O O O Si O Si Si Si O O Si Si O Si Si Si O O O Si Si O Si O O Si O O O O O Si O Si O O O O Si O Si O Si O O O O O O O O O O O O O O O Hf Hf O O O O O Hf Hf Hf Hf O O O O O O O Hf O Hf Hf O Hf O Hf Hf O O O O O Hf O O O O O O Hf O O O Hf O O Hf Hf O Hf O O Hf O Hf Hf O Hf O O O O O O Hf Hf V O V O O O V Ag O O O V Ag Ag O O O O Ag O", "tags": "11011111001111111000010010000111011000100000100000101010101000101110011111122212122121211121221121222221222111211212211212111112221221221112221111111111111111111111", "positions_angstrom": [[9.465, 2.699, 11.491], [1.829, 5.535, 12.353], [5.498, 1.942, 7.695], [8.244, 7.52, 14.542], [7.927, 3.285, 11.377], [3.877, 6.578, 10.518], [3.237, 5.503, 9.357], [10.004, 3.244, 15.293], [8.62, 5.064, 6.596], [3.021, 6.167, 7.902], [3.464, 0.75, 12.411], [0.153, 3.778, 11.593], [7.01, 8.092, 10.474], [6.495, 3.351, 12.166], [4.595, 4.585, 9.609], [0.599, 6.639, 12.477], [6.547, 6.51, 10.398], [2.45, 4.68, 5.692], [6.457, 4.384, 7.924], [3.416, 8.642, 6.156], [3.221, 0.674, 7.335], [8.665, 5.923, 8.9], [1.993, 8.897, 6.952], [6.089, 3.212, 6.873], [1.096, 0.217, 17.884], [8.752, 9.887, 7.218], [2.376, 6.126, 6.387], [6.188, 8.374, 7.707], [5.011, 3.895, 5.87], [3.724, 1.525, 9.792], [1.67, 4.256, 11.395], [3.832, 1.935, 11.378], [9.232, 0.253, 5.918], [9.614, 6.964, 9.749], [10.005, 4.08, 16.673], [0.744, 7.982, 7.479], [3.233, 3.182, 7.688], [9.786, 8.64, 7.39], [0.551, 7.435, 9.032], [7.53, 5.58, 7.711], [8.826, 3.444, 6.497], [0.48, 1.343, 7.535], [0.002, 1.269, 5.976], [3.533, 9.895, 5.126], [1.9, 4.766, 9.85], [3.462, 3.5, 6.089], [7.404, 2.807, 6.025], [4.726, 8.61, 7.09], [8.807, 0.345, 8.537], [3.287, 2.171, 5.182], [1.366, 1.996, 13.852], [3.953, 1.818, 8.237], [9.445, 1.94, 12.92], [2.821, 0.724, 5.729], [2.847, 3.185, 11.682], [9.991, 2.781, 5.569], [5.719, 4.795, 12.029], [9.069, 2.975, 8.039], [5.26, 5.622, 10.71], [6.768, 6.92, 7.289], [9.789, 1.638, 8.596], [0.836, 6.633, 6.549], [10.291, 1.976, 14.303], [7.237, 9.408, 7.043], [6.701, 8.722, 11.906], [9.957, 1.834, 10.196], [10.097, 6.423, 11.194], [3.229, 7.18, 5.475], [1.272, 0.677, 5.215], [8.574, 8.195, 10.06], [5.429, 2.285, 11.581], [6.097, 8.731, 9.28], [8.841, 9.122, 20.192], [8.673, 5.016, 20.224], [8.82, 1.934, 20.139], [9.96, 5.38, 23.825], [1.903, 5.386, 23.864], [7.471, 3.638, 22.056], [2.474, 1.762, 18.261], [0.755, 0.131, 23.445], [0.835, 5.246, 19.963], [9.997, 3.63, 21.868], [1.904, 8.88, 23.864], [6.445, 7.567, 18.828], [4.704, 5.392, 23.806], [10.379, 0.196, 19.716], [3.335, 8.885, 22.33], [10.135, 3.615, 19.763], [2.248, 5.297, 18.483], [4.004, 8.875, 20.142], [4.706, 1.892, 23.808], [4.964, 4.12, 15.723], [9.997, 7.132, 21.868], [4.746, 7.137, 21.847], [0.92, 4.027, 17.522], [6.565, 10.406, 18.558], [8.588, 5.388, 22.352], [0.918, 9.056, 20.037], [8.587, 1.888, 22.352], [0.755, 7.133, 23.446], [7.473, 7.14, 22.056], [5.996, 0.14, 23.439], [4.705, 8.89, 23.804], [10.488, 9.868, 16.434], [0.756, 3.632, 23.447], [2.217, 0.132, 22.046], [4.745, 3.635, 21.851], [2.279, 10.247, 15.111], [0.922, 2.029, 19.695], [3.517, 3.582, 18.302], [5.997, 3.639, 23.439], [6.093, 1.899, 19.94], [6.663, 6.025, 16.699], [7.145, 5.39, 23.869], [3.888, 0.47, 18.038], [2.219, 3.635, 22.049], [9.96, 8.888, 23.824], [7.958, 8.897, 18.415], [4.599, 6.88, 15.105], [1.906, 1.882, 23.864], [5.981, 5.438, 20.085], [5.997, 7.14, 23.436], [3.466, 5.446, 20.184], [6.779, 2.001, 16.377], [4.734, 7.057, 19.73], [7.458, 5.607, 18.73], [3.571, 1.841, 20.194], [3.336, 1.885, 22.332], [7.147, 1.891, 23.874], [7.469, 0.142, 22.058], [4.985, 3.611, 19.731], [7.144, 8.891, 23.87], [3.335, 5.387, 22.332], [4.865, 0.212, 19.688], [2.216, 7.135, 22.045], [8.587, 8.891, 22.35], [8.984, 7.022, 18.693], [1.221, 8.097, 12.596], [4.129, 6.232, 17.775], [4.744, 0.138, 21.851], [9.964, 1.882, 23.82], [9.995, 0.128, 21.865], [0.139, 7.279, 19.771], [7.511, 1.828, 18.477], [5.804, 2.667, 15.21], [4.627, 1.56, 14.708], [2.729, 1.266, 14.729], [9.498, 5.588, 16.362], [9.069, 0.284, 18.083], [6.735, 3.082, 13.761], [9.621, 7.036, 15.23], [2.662, 7.979, 14.408], [8.939, 8.633, 16.711], [6.559, 3.734, 18.383], [9.912, 0.662, 15.127], [5.072, 5.82, 16.312], [3.064, 8.53, 11.556], [6.097, 7.623, 13.718], [10.328, 6.186, 13.847], [1.458, 7.052, 18.254], [0.489, 8.164, 15.431], [2.511, 2.074, 16.172], [5.16, 10.031, 12.301], [9.051, 3.458, 17.891]]}, "structure_after_r2SCAN": {"cell_angstrom": [10.5, 10.5, 29.0], "elements": "Si O O O O O Si O O O O O Si Si O Si O O O Si O O O Si O Si Si Si O O Si Si O Si Si Si O O O Si Si O Si O O Si O O O O O Si O Si O O O O Si O Si O Si O O O O O O O O O O O O O O O Hf Hf O O O O O Hf Hf Hf Hf O O O O O O O Hf O Hf Hf O Hf O Hf Hf O O O O O Hf O O O O O O Hf O O O Hf O O Hf Hf O Hf O O Hf O Hf Hf O Hf O O O O O O Hf Hf V O V O O O V Ag O O O V Ag Ag O O O O Ag O", "tags": "11011111001111111000010010000111011000100000100000101010101000101110011111122212122121211121221121222221222111211212211212111112221221221112221111111111111111111111", "positions_angstrom": [[9.441, 2.683, 11.454], [1.834, 5.504, 12.32], [5.498, 1.942, 7.695], [8.128, 7.222, 14.401], [7.91, 3.289, 11.314], [3.856, 6.546, 10.519], [3.228, 5.475, 9.35], [9.955, 3.013, 15.16], [8.62, 5.064, 6.596], [3.021, 6.167, 7.902], [3.416, 0.685, 12.35], [0.156, 3.726, 11.628], [7.015, 8.079, 10.476], [6.481, 3.309, 12.114], [4.597, 4.571, 9.582], [0.568, 6.564, 12.455], [6.531, 6.504, 10.412], [2.45, 4.68, 5.692], [6.457, 4.384, 7.924], [3.416, 8.642, 6.156], [3.221, 0.674, 7.335], [8.655, 5.912, 8.897], [1.993, 8.897, 6.952], [6.089, 3.212, 6.873], [0.976, 0.041, 17.703], [8.752, 9.887, 7.218], [2.376, 6.126, 6.387], [6.188, 8.374, 7.707], [5.011, 3.895, 5.87], [3.699, 1.502, 9.776], [1.67, 4.208, 11.387], [3.821, 1.894, 11.358], [9.232, 0.253, 5.918], [9.614, 6.942, 9.741], [9.897, 3.84, 16.533], [0.744, 7.982, 7.479], [3.233, 3.182, 7.688], [9.786, 8.64, 7.39], [0.547, 7.428, 9.03], [7.53, 5.58, 7.711], [8.826, 3.444, 6.497], [0.48, 1.343, 7.535], [0.002, 1.269, 5.976], [3.533, 9.895, 5.126], [1.898, 4.711, 9.834], [3.462, 3.5, 6.089], [7.404, 2.807, 6.025], [4.726, 8.61, 7.09], [8.807, 0.345, 8.537], [3.287, 2.171, 5.182], [1.278, 1.758, 13.684], [3.953, 1.818, 8.237], [9.34, 1.818, 12.805], [2.821, 0.724, 5.729], [2.86, 3.156, 11.688], [9.991, 2.781, 5.569], [5.698, 4.751, 12.003], [9.069, 2.975, 8.039], [5.246, 5.603, 10.698], [6.768, 6.92, 7.289], [9.789, 1.638, 8.596], [0.836, 6.633, 6.549], [10.217, 1.756, 14.159], [7.237, 9.408, 7.043], [6.729, 8.729, 11.9], [9.984, 1.837, 10.176], [10.082, 6.344, 11.162], [3.229, 7.18, 5.475], [1.272, 0.677, 5.215], [8.58, 8.172, 10.06], [5.419, 2.233, 11.535], [6.105, 8.717, 9.28], [8.694, 8.916, 20.01], [8.566, 4.816, 20.033], [8.696, 1.722, 19.968], [9.833, 5.176, 23.64], [1.776, 5.182, 23.679], [7.344, 3.434, 21.871], [2.355, 1.569, 18.086], [0.628, -0.073, 23.26], [0.728, 5.033, 19.814], [9.87, 3.426, 21.683], [1.777, 8.676, 23.68], [6.313, 7.371, 18.651], [4.577, 5.188, 23.621], [10.252, -0.01, 19.541], [3.208, 8.681, 22.145], [10.026, 3.401, 19.592], [2.128, 5.091, 18.328], [3.872, 8.674, 19.96], [4.579, 1.687, 23.623], [4.864, 3.912, 15.602], [9.87, 6.928, 21.683], [4.618, 6.933, 21.663], [0.797, 3.798, 17.402], [6.438, 10.196, 18.392], [8.461, 5.184, 22.167], [0.767, 8.836, 19.829], [8.46, 1.684, 22.167], [0.628, 6.929, 23.262], [7.346, 6.936, 21.872], [5.868, -0.064, 23.255], [4.577, 8.685, 23.619], [10.369, 9.669, 16.278], [0.629, 3.428, 23.262], [2.09, -0.072, 21.862], [4.617, 3.431, 21.667], [2.213, 10.074, 14.984], [0.8, 1.817, 19.54], [3.402, 3.389, 18.135], [5.87, 3.435, 23.254], [5.959, 1.693, 19.762], [6.559, 5.837, 16.546], [7.017, 5.186, 23.684], [3.764, 0.276, 17.844], [2.092, 3.431, 21.865], [9.833, 8.684, 23.639], [7.826, 8.691, 18.229], [4.517, 6.672, 14.927], [1.779, 1.677, 23.679], [5.855, 5.245, 19.92], [5.87, 6.936, 23.252], [3.347, 5.253, 20.003], [6.707, 1.781, 16.241], [4.607, 6.865, 19.552], [7.319, 5.411, 18.574], [3.441, 1.634, 20.006], [3.209, 1.68, 22.148], [7.02, 1.687, 23.689], [7.342, -0.063, 21.873], [4.866, 3.411, 19.557], [7.017, 8.687, 23.685], [3.208, 5.183, 22.147], [4.732, 0.007, 19.497], [2.089, 6.931, 21.86], [8.46, 8.686, 22.166], [8.85, 6.826, 18.506], [1.14, 8.04, 12.58], [4.013, 6.04, 17.588], [4.616, -0.066, 21.666], [9.837, 1.678, 23.636], [9.868, -0.076, 21.68], [-0.005, 7.05, 19.593], [7.386, 1.614, 18.322], [5.74, 2.487, 15.088], [4.582, 1.38, 14.57], [2.665, 1.083, 14.566], [9.384, 5.347, 16.233], [8.95, 0.058, 17.9], [6.715, 2.998, 13.699], [9.504, 6.842, 15.162], [2.603, 7.825, 14.398], [8.807, 8.419, 16.51], [6.451, 3.538, 18.226], [9.812, 0.423, 14.931], [4.97, 5.626, 16.153], [2.986, 8.497, 11.574], [6.001, 7.552, 13.615], [10.305, 6.037, 13.793], [1.321, 6.827, 18.078], [0.405, 7.965, 15.34], [2.436, 1.921, 15.989], [5.128, 9.966, 12.289], [8.942, 3.193, 17.722]]}, "run_times": ["melt and quench of 2 cells with the learned potential PET-MAD, 64 runs (164 atoms): 2,254 to 5,257 s each on 4 vCPUs (AMD EPYC, Intel Xeon).", "r²SCAN relaxation, 126 runs (164 atoms): 85 to 1,202 s each on 16 vCPUs (AMD EPYC, Intel Xeon).", "HSE06 single point, 4 runs (164 atoms): 884 to 1,703 s each on 16 vCPUs (Intel Xeon)."]}